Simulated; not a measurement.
{"formula": "TiNb2Ga4", "space_group": "I4/mmm", "property": "optical response and colour of a metal", "method": {"name": "r²SCAN", "program": "dft", "known_error": "In our tests on 21 metals, its reflectance near 633 nm missed the measured one by 4 percentage points in the median, but by 19 to 28 in copper, TiN and AuAl₂, and in an earlier test by 38 in VN."}, "notes": ["The spectrum is that of independent particles, without local fields or spin–orbit coupling. The free electrons' damping isn't calculated, but taken as 0.1 eV. The transitions between bands are smeared by 0.1 eV, and their lifetimes, which would smooth peaks and dips, are left out.", "A reflectance is a flat surface's at normal incidence, and the colour is that of its mirror reflection in daylight. They and ε are means over polarisations. The film is free-standing and has that mean ε, and the sunlight is AM1.5G. The sphere is far smaller than the wavelength, and a value for a range is a mean over photon energy.", "The lowest plasmon is taken as the first energy at which ε₁ rises through zero with an ε₂ under 2, or under 5 if that zero is sharp. The strongest peak of energy loss can lie far higher. Over 8 eV ε₁ often grazes zero, so the plasmon can be many eV wide, and another zero could have counted. Its energy hasn't been tested against measurement."], "structure": {"cell": {"a": 6.489, "c": 5.53}, "sites": [["Ti", "2a", 0, 0, 0], ["Nb", "4d", 0, 0.5, 0.25], ["Ga", "8h", 0.2991, 0.2991, 0]], "relaxed_in": "r²SCAN", "starting_structure": "a calculated one from the Alexandria database"}, "values": {"unscreened_plasma_energy_of_free_electrons_eV": 2.24, "polarisation_of_plasmon_and_onset": "none, as they are those of the mean ε", "lowest_plasmon_eV": 16.61, "interband_onset_eV": null, "reflectance_percent": {"450 nm": 51, "550 nm": 51, "633 nm": 52, "650 nm": 52}, "permittivity_at_633_nm": {"ε1": 6.2, "ε2": 23}, "interband_ε2": {"0.5 eV": 66, "0.75 eV": 46, "1 eV": 38, "1.25 eV": 32, "1.5 eV": 25, "2 eV": 23, "3 eV": 18, "5 eV": 11}, "colour_CIELAB": {"L*": 77, "a*": 2, "b*": 1, "C*": 2}, "sunlight_absorbed_by_an_opaque_piece_percent": 45, "daylight_through_a_10_nm_film_percent": 22, "width_of_hyperbolic_range_eV": 0.0, "absorption_of_a_small_sphere_in_water_um2_per_um3": {"400 to 700 nm": 12, "700 to 1350 nm": 4.6}, "mean_interband_ε2_from_800_to_2500_nm": 39}, "ground_state": {"method": "r²SCAN", "program": "dft", "energy_above_hull_meV_per_atom": 88, "magnetic_order": "none"}, "notes_on_the_results": {"notes": ["The free electrons' plasma energy is 2.24 eV (2.2 across c and 2.3 along c). The mean ε₁ first rises through zero at 0.21 eV, but with an ε₂ of 123 that is too damped to count as a plasmon. The lowest zero that is sharp, or has little loss, is the plasmon at 16.61 eV.", "Up to 8 eV, the mean ε₂ of the transitions between bands has local peaks of 16 at 4.0 eV and 13 at 5.8 eV. It is already over 1 at 0.3 eV, the lowest energy that is looked at, so no onset is given. A clear window, in which it stays under 1 just above the plasmon, is looked for only where the plasmon lies under 5 eV.", "At 633 nm, depending on the polarisation, it reflects 50% across c and 56% along c, a contrast of 7 points by the unrounded values.", "The absorption of a small sphere of it in water has no strong, clear peak between 0.5 and 5 eV, but rises to 45 μm² per μm³ by 5 eV. The sphere's plasmon needs ε₁ near −3.5 and a small ε₂.", "From 4.92 eV to 5.73 eV, ε₁ is negative for one polarisation and positive for another, and that is the widest of several such stretches. But to count as hyperbolic it has to be larger in size than ε₂ in both, and no such range is 0.05 eV wide. Within that stretch it comes nearest at 5.28 eV, where ε is 1.9 + 10i across c and −3.9 + 13i along c."]}, "run_times": {"this_property": ["r²SCAN single point with independent-particle optics (7 atoms, 8×8×8 k-mesh, 97 bands, k·p interpolation between the k-points): 91 s on 4 vCPUs (AMD EPYC)."]}}